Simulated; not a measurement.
{"formula": "Na2CoS2", "space_group": "Ibam", "property": "phonon spectrum", "method": {"name": "harmonic phonons by finite displacements in r²SCAN", "program": "The DFT code for the forces and phonopy 4.13 for the interpolation, with our own scripts for the force constants and sums", "known_error": "In our tests of r²SCAN on magnetic insulators, mostly with a U, the highest optical frequency at Γ, without any longitudinal shift, was typically 1% from the measured one and at worst 35% (17 crystals), and the entropy, which lacks the spins' part, up to 22% too low (4)."}, "notes": ["The force constants are from frozen waves at 5 distinct wavevectors, on a superlattice that is at least 11 Å across.", "The LO–TO splitting is from Born charges and ε∞ found by perturbation theory with PBEsol+U, on the crystal as relaxed in PBEsol+U, with a U of 3.32 eV on Co, so the longitudinal modes and the highest frequency are less sure than the rest.", "The optical frequencies at Γ are without the shift of the longitudinal modes.", "The sums over the modes are given whether or not the crystal survives to each temperature, and leave out anharmonicity, thermal expansion and the spins' part.", "An instability between the calculated wavevectors could be missed, as could a weak one to a uniform strain.", "The Debye temperature is that of a Debye spectrum with the same mean frequency, and can lie far from the usual one, which rests on the sound waves.", "The dispersion's lines are in the reciprocal axes of the conventional cell, and run from Γ up to the wave that doubles the primitive cell. A point with * is interpolated, which is least sure for the lowest branches, and can make a real mode imaginary. At ζ = 0 the longitudinal modes have their shift for that direction.", "Wavevectors q are in the reciprocal axes of the conventional cell. After ≡ comes the shortest equivalent one.", "The remaining notes are on the crystal's structure and ground state.", "r²SCAN can choose the wrong magnetic order, or give one to a crystal that really has none."], "caution": "The crystal's structure or ground state is in some doubt; see the notes after the results.", "values": {"has_imaginary_modes": false, "highest_frequency_cm-1": 341, "optical_frequencies_at_gamma_cm-1": [98, 106, 117, 117, 117, 133, 137, 141, 141, 141, 153, 157, 162, 164, 167, 195, 201, 202, 206, 253, 261, 263, 265, 302, 304, 311, 326], "highest_longitudinal_frequency_at_gamma_cm-1": 339, "frequencies_at_zone_boundary_cm-1": {"q = (0, 0, 1) ≡ (0, 1, 0)": [47, 49, 75, 84, 91, 112, 114, 114, 127, 132, 134, 144, 146, 155, 156, 174, 176, 176, 184, 191, 197, 218, 246, 256, 269, 269, 315, 316, 322, 331], "q = (1/2, 1/2, 0)": [53, 62, 63, 85, 89, 91, 96, 114, 117, 124, 134, 140, 146, 158, 164, 172, 184, 193, 197, 198, 208, 210, 246, 262, 262, 269, 301, 318, 332, 339], "q = (0, 1/2, 1/2)": [66, 66, 90, 90, 101, 101, 120, 120, 124, 124, 128, 128, 152, 152, 165, 165, 173, 173, 192, 192, 200, 200, 260, 260, 283, 283, 305, 305, 323, 323], "q = (1/2, 0, 1/2)": [73, 73, 81, 81, 85, 85, 107, 107, 120, 120, 126, 126, 134, 134, 179, 179, 191, 191, 196, 196, 204, 204, 263, 263, 285, 285, 309, 309, 316, 316]}, "dispersion_cm-1": {"(ζ, 0, 0)": {"ζ = 0": [0, 0, 0, 98, 106, 117, 117, 117, 133, 137, 141, 141, 141, 153, 157, 162, 164, 195, 197, 201, 206, 216, 253, 261, 263, 265, 302, 311, 326, 338], "ζ = 1/2*": [54, 62, 63, 82, 91, 96, 96, 106, 119, 123, 123, 143, 146, 158, 169, 176, 188, 190, 195, 200, 202, 214, 247, 257, 267, 268, 304, 319, 330, 337], "ζ = 1": [47, 49, 75, 84, 91, 112, 114, 114, 127, 132, 134, 144, 146, 155, 156, 174, 176, 176, 184, 191, 197, 218, 246, 256, 269, 269, 315, 316, 322, 331]}, "(0, ζ, 0)": {"ζ = 0": [0, 0, 0, 98, 106, 117, 117, 117, 133, 141, 141, 141, 141, 153, 157, 162, 164, 167, 195, 202, 206, 222, 253, 261, 263, 265, 304, 311, 326, 339], "ζ = 1/2*": [32, 35, 67, 88, 90, 111, 116, 125, 128, 132, 137, 142, 150, 151, 154, 167, 169, 173, 191, 198, 201, 220, 249, 259, 266, 267, 309, 313, 324, 336], "ζ = 1": [47, 49, 75, 84, 91, 112, 114, 114, 127, 132, 134, 144, 146, 155, 156, 174, 176, 176, 184, 191, 197, 218, 246, 256, 269, 269, 315, 316, 322, 331]}, "(0, 0, ζ)": {"ζ = 0": [0, 0, 0, 98, 117, 117, 117, 129, 133, 137, 141, 141, 141, 153, 157, 162, 164, 167, 195, 201, 202, 206, 253, 261, 263, 302, 304, 311, 319, 326], "ζ = 1/2*": [54, 62, 89, 98, 102, 106, 115, 118, 120, 124, 131, 139, 143, 147, 164, 169, 171, 178, 193, 196, 198, 199, 260, 260, 282, 286, 304, 308, 319, 323], "ζ = 1": [47, 49, 75, 84, 91, 112, 114, 114, 127, 132, 134, 144, 146, 155, 156, 174, 176, 176, 184, 191, 197, 218, 246, 256, 269, 269, 315, 316, 322, 331]}}, "density_of_states": {"bin_width_cm-1": 20, "percent_of_modes": [0, 1, 3, 5, 10, 10, 11, 7, 9, 12, 6, 0, 3, 7, 3, 8, 5, 0]}, "mean_frequency_cm-1": 178, "mean_frequency_by_element_cm-1": {"Na": 147, "Co": 172, "S": 211}, "debye_temperature_of_the_mean_frequency_K": 341, "widest_gap_cm-1": 24, "branch_groups": [{"branches": 22, "range_cm-1": [0, 222], "kinetic_energy_percent": {"Na": 54, "S": 28, "Co": 18}}, {"branches": 8, "range_cm-1": [246, 341], "kinetic_energy_percent": {"S": 73, "Co": 25}}], "zero_point_energy_meV_per_atom": 33.0, "vibrational_free_energy_meV_per_atom": {"50 K": 33, "100 K": 29, "200 K": 11, "298 K": -18, "600 K": -149, "1000 K": -382}, "vibrational_entropy_J_per_K_mol_atoms": {"50 K": 3.2, "100 K": 10.7, "200 K": 23.6, "298 K": 32.6, "600 K": 49.4, "1000 K": 62.0}, "isochoric_heat_capacity_J_per_K_mol_atoms": {"50 K": 6.8, "100 K": 15.1, "200 K": 21.4, "298 K": 23.2, "600 K": 24.5, "1000 K": 24.8}, "isochoric_specific_heat_at_298_K_J_per_g_K": 0.687, "mean_on_site_force_constant_N_per_m": {"Na": 32, "Co": 133, "S": 99}, "rms_displacement_along_one_axis_at_298_K_Å": {"Na": 0.153, "Co": 0.112, "S": 0.122}, "rms_displacement_along_one_axis_at_0_K_Å": {"Na": 0.075, "Co": 0.049, "S": 0.058}, "rms_displacement_by_axis_at_298_K_Å": {"Na": {"a": 0.151, "b": 0.142, "c": 0.164}, "Co": {"a": 0.111, "b": 0.121, "c": 0.104}, "S": {"a": 0.13, "b": 0.123, "c": 0.113}}}, "structure": {"cell": {"a": 6.284, "b": 11.207, "c": 5.743}, "sites": [["Na", "8j", 0.1557, 0.3563, 0], ["Co", "4a", 0, 0, 0.25], ["S", "8j", 0.2079, 0.1096, 0]], "relaxed_in": "r²SCAN", "starting_structure": "a calculated one from the Materials Project"}, "ground_state": {"method": "r²SCAN", "program": "dft", "energy_above_hull_meV_per_atom": 1, "magnetic_order": "antiferromagnetic"}, "notes_on_the_results": {"notes": ["The zone's boundary is listed only where a wave doubles the cell. The softest mode there has 39% of its kinetic energy on Co, 38% on S and 23% on Na, and moves the atoms mostly along c.", "The forces are those of its calculated antiferromagnetic order at 0 K.", "The remaining notes are on the crystal's structure and ground state.", "Without a U, the gap in r²SCAN of a compound with moments on an open d shell can be several times too narrow."]}, "run_times": {"this_property": ["r²SCAN single point (10 atoms, 128 k-points, spin-polarised): 33 s on 4 vCPUs (AMD EPYC).", "r²SCAN single point, 41 runs (spin-polarised): from 13 s (10 atoms, 128 k-points) to 72 s (20 atoms, 64 k-points) on 16 vCPUs, summing to 19 min.", "PBEsol+U single point, 5 runs (10 atoms, spin-polarised): from 8 s (32 k-points, light settings) to 22 s (200 k-points) on 4 vCPUs (AMD EPYC), summing to 58 s.", "PBEsol+U search for the lowest filling of the orbitals, 2 runs (10 atoms, 16 k-points, spin-polarised, light settings): 5 to 11 s each on 4 vCPUs (AMD EPYC).", "PBEsol+U relaxation (10 atoms, 48 k-points, spin-polarised, 5 steps): 13 s on 4 vCPUs (AMD EPYC).", "PBEsol+U single point with band energies (10 atoms, 200 k-points, bands at 78 k-points, spin-polarised): 13 s on 16 vCPUs (AMD EPYC).", "PBEsol+U single point with band energies, 2 runs (10 atoms, 200 k-points, spin-polarised): 28 s (bands at 54 k-points) and 31 s (bands at 30 k-points) on 4 vCPUs (AMD EPYC).", "PBEsol+U DFPT permittivity and Born charges with their ground state (10 atoms, 75 k-points, further k-points of its own for the field's response, spin-polarised): 25 s on 16 vCPUs (AMD EPYC).", "phonopy, phonon spectrum and thermal properties from given force constants (10 atoms): 4 s on 4 vCPUs (AMD EPYC).", "phonopy, phonon density of states from given force constants (10 atoms): 2 s on 4 vCPUs (AMD EPYC).", "phonopy, phonon dispersion from given force constants (10 atoms): 2 s on 4 vCPUs (AMD EPYC).", "Together these used 5.5 vCPU-hours."]}}